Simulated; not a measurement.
{"formula": "Ce3Tl", "space_group": "Pm-3m", "property": "a calculation that gave no result", "of": {"calculation": "harmonic phonons", "settings": {"functional": "r2SCAN", "listed": true, "wide": true}}, "method": {"name": "harmonic phonons, for the crystal as relaxed in r²SCAN", "program": "dft"}, "notes": ["The remaining notes are on the crystal's structure and ground state.", "r²SCAN leaves the 4f electron of trivalent Ce at the Fermi level, which can make an insulator a metal. A partly filled 4f shell has several states in r²SCAN, and a calculation can end in one that is up to 0.1 eV per atom above the lowest.", "r²SCAN can give a metal moments that are too large, or that the real one lacks, and can choose the wrong order."], "caution": "Some of these results are doubtful; see the notes after them.", "structure": {"cell": {"a": 4.906}, "sites": [["Ce", "3c", 0, 0.5, 0.5], ["Tl", "1a", 0, 0, 0]], "relaxed_in": "r²SCAN", "starting_structure": "a measured one from the Crystallography Open Database"}, "ground_state": {"method": "r²SCAN", "program": "dft", "energy_above_hull_meV_per_atom": 0, "magnetic_order": "ferromagnetic", "kind_of_order_is_decided_in_this_method": false}, "notes_on_the_results": {"notes": ["The spectrum isn't settled, since shifts of the atoms by about 0.003 Å changed the energy or the moments by more than harmonic forces allow.", "The remaining notes are on the crystal's structure and ground state.", "Its volume ends 6% smaller than in the measured structure from which it began, which is beyond the usual error.", "The magnetic order is undecided, since the states that were compared may fill their orbitals differently."]}, "run_times": {"this_calculation": ["r²SCAN single point (4 atoms, 12×12×12 k-mesh, spin-polarised): 3.5 min on 4 vCPUs (Intel Xeon).", "r²SCAN single point, 2 runs (4 atoms, 12×12×12 k-mesh, spin-polarised): 22 to 39 min each on 16 vCPUs (Intel Xeon).", "r²SCAN single point, 3 runs (8 atoms, 864 k-points, spin-polarised): 16 to 43 min each on 32 vCPUs, summing to 93 min.", "r²SCAN single point, with its SCF unconverged, 5 runs (8 atoms, 864 k-points, spin-polarised): 34 min to 2.1 h each on 16 vCPUs (Intel Xeon), summing to 4.9 h.", "Together these used 144 vCPU-hours."]}}